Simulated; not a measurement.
{"formula": "Ba2YSbO6", "space_group": "Fm-3m", "property": "refractive index and optical absorption", "method": {"name": "r²SCAN by independent particles, moved to HSE06's gap, without excitons, local fields, phonons or spin–orbit coupling", "program": "dft", "known_error": "In our tests on 54 crystals with direct gaps over 1.2 eV, it missed the refractive index measured below the gap by 3% on average, while Abbe numbers were about a quarter too high, and absorption near the edge was often only half the measured."}, "notes": ["If p, d or f levels of Sb form a band edge, spin–orbit coupling mixes them, which can brighten a weak or forbidden transition, though not one that parity forbids.", "The remaining notes are on the crystal's structure and ground state.", "The gap in r²SCAN is typically 20 to 30% too narrow, by our tests."], "values": {"refractive_index_at_long_wavelengths": 1.93, "electronic_permittivity": 3.72, "refractive_index_at_589_nm": 1.96, "abbe_number": 46, "onset_of_direct_absorption_at_1_per_μm_eV": 6.29, "onset_above_band_gap_eV": 0.56, "onset_of_direct_absorption_at_10_per_μm_eV": 6.76, "direct_absorption_at_589_nm_per_μm": 0, "efficiency_of_an_ideal_solar_cell_0.5_μm_thick_by_direct_absorption_percent": 0.0}, "structure": {"cell": {"a": 8.434}, "sites": [["Ba", "8c", 0.25, 0.25, 0.25], ["Y", "4a", 0, 0, 0], ["Sb", "4b", 0.5, 0.5, 0.5], ["O", "24e", 0.2639, 0, 0]], "relaxed_in": "r²SCAN", "starting_structure": "a calculated one from the Materials Project"}, "ground_state": {"method": "r²SCAN", "program": "dft", "energy_above_hull_meV_per_atom": 0, "magnetic_order": "none"}, "notes_on_the_results": {"notes": ["Every transition is moved up by 0.97 eV, which makes the least direct gap 5.73 eV, as in HSE06. That is also its band gap.", "The transition across r²SCAN's least direct gap, at Γ, is forbidden or nearly so: its Kane energy 2|p|²/m is under 0.01 eV. The first transition at that point whose mean Kane energy is 1 eV or more lies 0.56 eV higher.", "Direct absorption that is under 1 per μm, but can still matter in a thick piece, begins at the least direct gap of 5.73 eV.", "Up to 13 eV, the mean ε₂, smoothed by 0.1 eV, has peaks of 6.6 at 7.8 eV and 5.0 at 10.1 eV.", "The onsets share the error of HSE06's gap. In our tests on crystals other than halides to which it gave 4 to 6 eV, HSE06 missed 14 measured band gaps by 0.4 eV on average, nearly always too narrow, and 28 edges of absorption by as much, either way.", "The remaining notes are on the crystal's structure and ground state.", "The crystal's relaxation began in space group Pn-3 with 40 atoms in the primitive cell, and ended within 0.03 Å of the higher symmetry of space group Fm-3m."]}, "run_times": {"this_property": ["HSE06 single point with band energies (10 atoms, 4×4×4 k-mesh, bands at 1 k-point): 8 s on 16 vCPUs (Intel Xeon).", "r²SCAN single point with independent-particle optics (10 atoms, 5×5×5 k-mesh, 88 bands, k·p interpolation between the k-points): 49 s on 4 vCPUs (Intel Xeon).", "r²SCAN single point with independent-particle optics (10 atoms, 5×5×5 k-mesh, 1 k-point for the optics, 36 empty bands): 12 s on 4 vCPUs (Intel Xeon).", "Together these used 6.2 vCPU-minutes."]}}